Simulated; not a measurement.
{"formula": "Ta4SiC2P", "space_group": "P-6m2", "property": "Bader charges", "method": {"name": "r²SCAN, with Bader's analysis of the density", "program": "our DFT code", "known_error": "In our tests on over 100 crystals, our DFT code's and VASP's mean charges of an element differed by 0.01 e in the median, and by about 0.3 e at most, in perchlorates, where our DFT code's match a calculation with all the electrons."}, "notes": ["Sites are numbered by element in the order of the structure's list, and are given only where an element's atoms differ by 0.05 e or more.", "A Bader charge is not an oxidation state: in a salt it's usually smaller, and in an alloy it also counts how the atoms share the space.", "Our own script averages the atoms' charges, and gives any maximum of the density on a bond between two like atoms of a non-metal or metalloid to those atoms.", "Electrons between the atoms, as in an electride, count as an atom's unless the density has a maximum there.", "The values leave out spin–orbit coupling."], "structure": {"cell": {"a": 3.27, "c": 11.758}, "sites": [["Ta", "2g", 0, 0, 0.3534], ["Ta", "2h", "1/3", "2/3", 0.1556], ["Si", "1a", 0, 0, 0], ["C", "2i", "2/3", "1/3", 0.2534], ["P", "1d", "1/3", "2/3", 0.5]], "relaxed_in": "r²SCAN", "starting_structure": "a calculated one from the Open Quantum Materials Database"}, "values": {"mean_charges_e": {"Ta": 1.58, "Si": -1.0, "C": -1.98, "P": -1.37}, "charges_of_unlike_sites_e": {"Ta1": 1.67, "Ta2": 1.49}, "mean_basin_volumes_Å3": {"Ta": 12.4, "Si": 18.2, "C": 11.6, "P": 18.0}}, "ground_state": {"method": "r²SCAN", "program": "our DFT code", "energy_above_hull_meV_per_atom": 45, "magnetic_order": "none"}, "run_times": {"this_property": ["Our DFT code, r²SCAN single point with Bader charges (8 atoms, 1,125 k-points): 27 s on 4 vCPUs (AMD EPYC)."]}}